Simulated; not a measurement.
{"formula": "V6FePd", "space_group": "Pm-3", "property": "electric field gradients and quadrupole couplings", "method": {"name": "r²SCAN", "program": "dft", "known_error": "In our tests on 74 crystals, none a known magnet or with a U, 83 quadrupole couplings lay typically 10% from the measured ones, but small ones can be far off, and in four salts with nearly degenerate d orbitals Fe's Mössbauer splittings were mostly 1.6 to 3 times too large."}, "notes": ["The gradients are for atoms at rest. Vzz is the tensor's principal value of largest size. A coupling is the size of eQVzz/h, for the isotope's tabulated quadrupole moment Q (Stone, IAEA, INDC(NDS)-0833, 2021).", "The gradients are those of the magnetic state, whose order, uneven filling of the orbitals or slight distortion can give a site a gradient or an asymmetry that the structure's symmetry forbids. Where it makes a site's atoms differ, the largest is given. An NQR line leaves out the hyperfine field of that order, which would split it.", "The remaining notes are on the crystal's structure and ground state.", "r²SCAN puts the magnetic metals Cr, Fe and Co too low in energy beside many of their compounds, so one that has been made can seem unstable, most of all where that element is among its competing phases.", "r²SCAN can give a metal moments that are too large, or that the real one lacks, and can choose the wrong order."], "structure": {"cell": {"a": 4.717}, "sites": [["V", "6f", 0.2436, 0, 0.5], ["Fe", "1a", 0, 0, 0], ["Pd", "1b", 0.5, 0.5, 0.5]], "relaxed_in": "r²SCAN", "starting_structure": "a guess, made by putting other elements into another crystal's structure, and relaxing or resizing it with learned potentials"}, "values": {"sites": {"V": {"Vzz_1e21_V_per_m2": 2.73, "asymmetry": 0.43, "Vzz_axis": "along ⟨100⟩ (towards a neighbouring V)", "isotope": "51V", "quadrupole_coupling_size_MHz": 3.43, "highest_NQR_line_MHz": 0.72}, "Fe": {"Vzz_1e21_V_per_m2": 0.0}, "Pd": {"Vzz_1e21_V_per_m2": 0.0}}}, "ground_state": {"method": "r²SCAN", "program": "dft", "energy_above_hull_meV_per_atom": 9, "magnetic_order": "antiferromagnetic"}, "notes_on_the_results": {"notes": ["By Löwdin's projections, V's d orbitals hold 4.01 electrons, and dxy + dx²−y² − (dxz + dyz)/2 − dz² is −0.36, with z along the axis of Vzz. These counts move charge from anions to cations, so they compare only between sites with like neighbours, and to about 0.03 electron. A positive imbalance makes Vzz more positive, but uneven p orbitals, which aren't counted, often outweigh it."]}, "run_times": {"this_property": ["r²SCAN single point with electric field gradients, 2 runs (16 atoms, spin-polarised): 34 s (10×10×10 k-mesh) and 44 s (432 k-points) on 16 vCPUs.", "r²SCAN single point (16 atoms, 432 k-points, spin-polarised): 29 s on 16 vCPUs (AMD EPYC).", "Together these used 29 vCPU-minutes."]}}